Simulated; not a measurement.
{"series": "ZrO2 with n Sc on cation sites and n Nb on cation sites, in a cell of 32 formula units, stress-free", "what_changes": "the number n", "about": "These values are gathered from the members' own records, and the series may have further members that aren't given here. A pair of members is compared in the methods that have both. The methods disagree on it if two put it in opposite orders, each by more than any stated margin, and it's otherwise too close to tell if one is within that margin. Signs are counted likewise. A percentage is null where the mean size is within the margin. Agreement between methods doesn't show that they're right.", "quantities": [{"quantity": "the monoclinic (P2₁/c) phase's energy over the polar phase's, in meV per formula unit", "methods_and_checks": ["DFT, from structures that the learned potential PET-MAD proposed. Each semilocal functional has its own relaxations, and any other method is a single point on those of r²SCAN+rVV10. The nearest checks against measurements follow, for r²SCAN+rVV10. The tetragonal phase's energy over the monoclinic's at 0 K, against the heats of that change in hot HfO2 and ZrO2: 28% too high on 2 values (mark 30%); the change is 98% off. This missed our marks. Whether the dopants with which one lab found a high remanent polarisation (Y, La, Sr, Ba, Nd, Sm and Er) favour polar over monoclinic HfO2, at 6.25%, more than those with a low one (Al, Ga, In, Mg, Co and Ni): 42 of 42 pairs go the right way. This met our marks. The order within either group wasn't tested. Which way HfO2's phases move with more Y, Sr, Ba, Mg or Ce, against experiment: 5 of 6 go the right way. This met our marks. The wrong one is Mg's."], "members": [{"member": "n = 0 (Zr32O64)", "r²SCAN+rVV10": -34.2, "r²SCAN": -50.4, "PBEsol": -52.7, "LDA": -39.5, "HSE06": -62.7, "RPA@r²SCAN": -39.3}, {"member": "n = 1 (Zr30ScNbO64)", "r²SCAN+rVV10": -35.1, "r²SCAN": -51.0, "PBEsol": -53.4, "LDA": -40.5, "HSE06": -62.5}, {"member": "n = 2 (Zr28Sc2Nb2O64)", "r²SCAN+rVV10": -34.5, "r²SCAN": -50.1, "PBEsol": -52.9, "LDA": -40.4, "HSE06": -61.3}, {"member": "n = 4 (Zr24Sc4Nb4O64)", "r²SCAN+rVV10": -34.9, "r²SCAN": -50.1, "PBEsol": -53.4, "LDA": -41.5, "HSE06": -61.0}], "agreement": {"margin": 2.0, "all methods": {"on_each_member's_sign": {"agree": 4, "disagree": 0}, "on_each_pair's_order": {"agree": 0, "disagree": 0, "too_close_to_tell": 6}}, "r²SCAN against r²SCAN+rVV10": {"on_each_member's_sign": {"agree": 4, "disagree": 0}, "on_each_pair's_order": {"agree": 0, "disagree": 0, "too_close_to_tell": 6}, "mean_difference": -15.7, "mean_absolute_difference_as_percent_of_the_mean_size": 45.3, "mean_absolute_difference_in_changes_between_members_as_percent_of_their_mean_size": null}, "PBEsol against r²SCAN+rVV10": {"on_each_member's_sign": {"agree": 4, "disagree": 0}, "on_each_pair's_order": {"agree": 0, "disagree": 0, "too_close_to_tell": 6}, "mean_difference": -18.4, "mean_absolute_difference_as_percent_of_the_mean_size": 53.1, "mean_absolute_difference_in_changes_between_members_as_percent_of_their_mean_size": null}, "LDA against r²SCAN+rVV10": {"on_each_member's_sign": {"agree": 4, "disagree": 0}, "on_each_pair's_order": {"agree": 0, "disagree": 0, "too_close_to_tell": 6}, "mean_difference": -5.8, "mean_absolute_difference_as_percent_of_the_mean_size": 16.7, "mean_absolute_difference_in_changes_between_members_as_percent_of_their_mean_size": null}, "HSE06 against r²SCAN+rVV10": {"on_each_member's_sign": {"agree": 4, "disagree": 0}, "on_each_pair's_order": {"agree": 0, "disagree": 0, "too_close_to_tell": 6}, "mean_difference": -27.2, "mean_absolute_difference_as_percent_of_the_mean_size": 78.4, "mean_absolute_difference_in_changes_between_members_as_percent_of_their_mean_size": null}}}, {"quantity": "the tetragonal (P4₂/nmc) phase's energy over the polar phase's, in meV per formula unit", "methods_and_checks": ["DFT, from structures that the learned potential PET-MAD proposed. Each semilocal functional has its own relaxations, and any other method is a single point on those of r²SCAN+rVV10. The nearest checks against measurements follow, for r²SCAN+rVV10. The tetragonal phase's energy over the monoclinic's at 0 K, against the heats of that change in hot HfO2 and ZrO2: 28% too high on 2 values (mark 30%); the change is 98% off. This missed our marks. Whether the dopants with which one lab found a high remanent polarisation (Y, La, Sr, Ba, Nd, Sm and Er) favour polar over monoclinic HfO2, at 6.25%, more than those with a low one (Al, Ga, In, Mg, Co and Ni): 42 of 42 pairs go the right way. This met our marks. The order within either group wasn't tested. Which way HfO2's phases move with more Y, Sr, Ba, Mg or Ce, against experiment: 5 of 6 go the right way. This met our marks. The wrong one is Mg's."], "members": [{"member": "n = 0 (Zr32O64)", "r²SCAN+rVV10": 26.8, "r²SCAN": 30.4, "PBEsol": 26.0, "LDA": 10.1, "HSE06": 31.7, "RPA@r²SCAN": 24.3}, {"member": "n = 1 (Zr30ScNbO64)", "r²SCAN+rVV10": 25.7, "r²SCAN": 28.6, "PBEsol": 25.6, "LDA": 11.4, "HSE06": 29.6}, {"member": "n = 2 (Zr28Sc2Nb2O64)", "r²SCAN+rVV10": 27.5, "r²SCAN": 29.3, "PBEsol": 27.9, "LDA": 16.3, "HSE06": 30.2}, {"member": "n = 4 (Zr24Sc4Nb4O64)", "r²SCAN+rVV10": 24.1, "r²SCAN": 24.2, "PBEsol": 25.5, "LDA": 11.5, "HSE06": 24.9}], "agreement": {"margin": 2.0, "all methods": {"on_each_member's_sign": {"agree": 4, "disagree": 0}, "on_each_pair's_order": {"agree": 1, "disagree": 0, "too_close_to_tell": 5}}, "r²SCAN against r²SCAN+rVV10": {"on_each_member's_sign": {"agree": 4, "disagree": 0}, "on_each_pair's_order": {"agree": 2, "disagree": 0, "too_close_to_tell": 4}, "mean_difference": 2.1, "mean_absolute_difference_as_percent_of_the_mean_size": 8.1, "mean_absolute_difference_in_changes_between_members_as_percent_of_their_mean_size": null}, "PBEsol against r²SCAN+rVV10": {"on_each_member's_sign": {"agree": 4, "disagree": 0}, "on_each_pair's_order": {"agree": 1, "disagree": 0, "too_close_to_tell": 5}, "mean_difference": 0.225, "mean_absolute_difference_as_percent_of_the_mean_size": 2.6, "mean_absolute_difference_in_changes_between_members_as_percent_of_their_mean_size": null}, "LDA against r²SCAN+rVV10": {"on_each_member's_sign": {"agree": 4, "disagree": 0}, "on_each_pair's_order": {"agree": 1, "disagree": 0, "too_close_to_tell": 5}, "mean_difference": -13.7, "mean_absolute_difference_as_percent_of_the_mean_size": 52.6, "mean_absolute_difference_in_changes_between_members_as_percent_of_their_mean_size": null}, "HSE06 against r²SCAN+rVV10": {"on_each_member's_sign": {"agree": 4, "disagree": 0}, "on_each_pair's_order": {"agree": 2, "disagree": 0, "too_close_to_tell": 4}, "mean_difference": 3.07, "mean_absolute_difference_as_percent_of_the_mean_size": 11.8, "mean_absolute_difference_in_changes_between_members_as_percent_of_their_mean_size": null}}}, {"quantity": "the polar phase's gap, in eV", "methods_and_checks": ["DFT, from structures that the learned potential PET-MAD proposed. Each semilocal functional has its own relaxations, and any other method is a single point on those of r²SCAN+rVV10. The gap counts a defect's level. The nearest checks against measurements follow. The HSE06 gap, against a film of Hf0.5Zr0.5O2: 6% too high on 1 value (mark 10%). This met our marks."], "members": [{"member": "n = 0 (Zr32O64)", "r²SCAN+rVV10": 4.4, "r²SCAN": 4.4, "PBEsol": 3.87, "LDA": 3.9, "HSE06": 5.52, "G₀W₀@r²SCAN": 5.76}, {"member": "n = 1 (Zr30ScNbO64)", "r²SCAN+rVV10": 3.56, "r²SCAN": 3.57, "PBEsol": 3.14, "LDA": 3.15, "HSE06": 4.65}, {"member": "n = 2 (Zr28Sc2Nb2O64)", "r²SCAN+rVV10": 3.6, "r²SCAN": 3.61, "PBEsol": 3.18, "LDA": 3.19, "HSE06": 4.7}, {"member": "n = 4 (Zr24Sc4Nb4O64)", "r²SCAN+rVV10": 3.47, "r²SCAN": 3.5, "PBEsol": 3.06, "LDA": 3.06, "HSE06": 4.56}], "agreement": {"margin": 0.03, "all methods": {"on_each_member's_sign": {"agree": 4, "disagree": 0}, "on_each_pair's_order": {"agree": 6, "disagree": 0}}, "r²SCAN against r²SCAN+rVV10": {"on_each_member's_sign": {"agree": 4, "disagree": 0}, "on_each_pair's_order": {"agree": 6, "disagree": 0}, "mean_difference": 0.0125, "mean_absolute_difference_as_percent_of_the_mean_size": 0.3, "mean_absolute_difference_in_changes_between_members_as_percent_of_their_mean_size": 3.2}, "PBEsol against r²SCAN+rVV10": {"on_each_member's_sign": {"agree": 4, "disagree": 0}, "on_each_pair's_order": {"agree": 6, "disagree": 0}, "mean_difference": -0.445, "mean_absolute_difference_as_percent_of_the_mean_size": 11.8, "mean_absolute_difference_in_changes_between_members_as_percent_of_their_mean_size": 12.7}, "LDA against r²SCAN+rVV10": {"on_each_member's_sign": {"agree": 4, "disagree": 0}, "on_each_pair's_order": {"agree": 6, "disagree": 0}, "mean_difference": -0.433, "mean_absolute_difference_as_percent_of_the_mean_size": 11.5, "mean_absolute_difference_in_changes_between_members_as_percent_of_their_mean_size": 9.5}, "HSE06 against r²SCAN+rVV10": {"on_each_member's_sign": {"agree": 4, "disagree": 0}, "on_each_pair's_order": {"agree": 6, "disagree": 0}, "mean_difference": 1.1, "mean_absolute_difference_as_percent_of_the_mean_size": 29.3, "mean_absolute_difference_in_changes_between_members_as_percent_of_their_mean_size": 3.5}}}, {"quantity": "the barrier to uniform reversal by the tetragonal structure, in meV per formula unit", "methods_and_checks": ["DFT, from structures that the learned potential PET-MAD proposed. Each semilocal functional has its own relaxations, and any other method is a single point on those of r²SCAN+rVV10. A barrier is its top over the starting state, so it leaves out the larger climb from any lower structure on the way. Barriers have no measured values. The nearest checks against measurements follow, for r²SCAN+rVV10. The steepest slope of a uniform reversal's energy against its polarisation, on the route where it's least, against the coercive fields along c of (111) HfO2 films with Ce, Y or Zr: 7.7 times as large on 5 values (mark 50%). This missed our marks. Films switch by nuclei and moving walls."], "members": [{"member": "n = 0 (Zr32O64)", "r²SCAN+rVV10": 42.2, "r²SCAN": 40.8, "PBEsol": 41.5, "LDA": 39.0, "HSE06": 41.1, "RPA@r²SCAN": 45.6}, {"member": "n = 1 (Zr30ScNbO64)", "r²SCAN+rVV10": 40.7, "r²SCAN": 38.8, "PBEsol": 40.5, "LDA": 39.1, "HSE06": 38.8}, {"member": "n = 2 (Zr28Sc2Nb2O64)", "r²SCAN+rVV10": 40.2, "r²SCAN": 38.0, "PBEsol": 40.3, "LDA": 39.1, "HSE06": 37.9}, {"member": "n = 4 (Zr24Sc4Nb4O64)", "note": "Its own record lists a doubt. In LDA the band by the tetragonal structure settled on another way than in r²SCAN+rVV10, so its top (44.3 meV per formula unit) isn't counted as this route's barrier.", "r²SCAN+rVV10": 39.2, "r²SCAN": 37.2, "PBEsol": 40.1, "HSE06": 35.9}], "agreement": {"margin": 2.0, "all methods": {"on_each_member's_sign": {"agree": 4, "disagree": 0}, "on_each_pair's_order": {"agree": 0, "disagree": 0, "too_close_to_tell": 6}}, "r²SCAN against r²SCAN+rVV10": {"on_each_member's_sign": {"agree": 4, "disagree": 0}, "on_each_pair's_order": {"agree": 1, "disagree": 0, "too_close_to_tell": 5}, "mean_difference": -1.88, "mean_absolute_difference_as_percent_of_the_mean_size": 4.6, "mean_absolute_difference_in_changes_between_members_as_percent_of_their_mean_size": null}, "PBEsol against r²SCAN+rVV10": {"on_each_member's_sign": {"agree": 4, "disagree": 0}, "on_each_pair's_order": {"agree": 0, "disagree": 0, "too_close_to_tell": 6}, "mean_difference": 0.025, "mean_absolute_difference_as_percent_of_the_mean_size": 1.2, "mean_absolute_difference_in_changes_between_members_as_percent_of_their_mean_size": null}, "HSE06 against r²SCAN+rVV10": {"on_each_member's_sign": {"agree": 4, "disagree": 0}, "on_each_pair's_order": {"agree": 1, "disagree": 0, "too_close_to_tell": 5}, "mean_difference": -2.15, "mean_absolute_difference_as_percent_of_the_mean_size": 5.3, "mean_absolute_difference_in_changes_between_members_as_percent_of_their_mean_size": null}, "LDA against r²SCAN+rVV10": {"on_each_member's_sign": {"agree": 3, "disagree": 0}, "on_each_pair's_order": {"agree": 0, "disagree": 0, "too_close_to_tell": 3}, "mean_difference": -1.97, "mean_absolute_difference_as_percent_of_the_mean_size": 4.8, "mean_absolute_difference_in_changes_between_members_as_percent_of_their_mean_size": null}}}, {"quantity": "the barrier to uniform reversal across the cation planes, in meV per formula unit", "methods_and_checks": ["DFT, from structures that the learned potential PET-MAD proposed. Each semilocal functional has its own relaxations, and any other method is a single point on those of r²SCAN+rVV10. A barrier is its top over the starting state, so it leaves out the larger climb from any lower structure on the way. Barriers have no measured values. The nearest checks against measurements follow, for r²SCAN+rVV10. The steepest slope of a uniform reversal's energy against its polarisation, on the route where it's least, against the coercive fields along c of (111) HfO2 films with Ce, Y or Zr: 7.7 times as large on 5 values (mark 50%). This missed our marks. Films switch by nuclei and moving walls."], "members": [{"member": "n = 0 (Zr32O64)", "r²SCAN+rVV10": 129.1, "r²SCAN": 142.4, "PBEsol": 134.8, "LDA": 130.7, "HSE06": 163.8, "RPA@r²SCAN": 144.0}, {"member": "n = 1 (Zr30ScNbO64)", "r²SCAN+rVV10": 127.8, "r²SCAN": 140.6, "PBEsol": 133.1, "LDA": 129.4, "HSE06": 161.6}, {"member": "n = 2 (Zr28Sc2Nb2O64)", "r²SCAN+rVV10": 122.4, "r²SCAN": 134.6, "PBEsol": 127.0, "LDA": 124.1, "HSE06": 154.6}, {"member": "n = 4 (Zr24Sc4Nb4O64)", "r²SCAN+rVV10": 119.0, "r²SCAN": 130.4, "PBEsol": 121.9, "LDA": 119.5, "HSE06": 149.2}], "agreement": {"margin": 2.0, "all methods": {"on_each_member's_sign": {"agree": 4, "disagree": 0}, "on_each_pair's_order": {"agree": 5, "disagree": 0, "too_close_to_tell": 1}}, "r²SCAN against r²SCAN+rVV10": {"on_each_member's_sign": {"agree": 4, "disagree": 0}, "on_each_pair's_order": {"agree": 5, "disagree": 0, "too_close_to_tell": 1}, "mean_difference": 12.4, "mean_absolute_difference_as_percent_of_the_mean_size": 10.0, "mean_absolute_difference_in_changes_between_members_as_percent_of_their_mean_size": 17.6}, "PBEsol against r²SCAN+rVV10": {"on_each_member's_sign": {"agree": 4, "disagree": 0}, "on_each_pair's_order": {"agree": 5, "disagree": 0, "too_close_to_tell": 1}, "mean_difference": 4.63, "mean_absolute_difference_as_percent_of_the_mean_size": 3.7, "mean_absolute_difference_in_changes_between_members_as_percent_of_their_mean_size": 25.5}, "LDA against r²SCAN+rVV10": {"on_each_member's_sign": {"agree": 4, "disagree": 0}, "on_each_pair's_order": {"agree": 5, "disagree": 0, "too_close_to_tell": 1}, "mean_difference": 1.35, "mean_absolute_difference_as_percent_of_the_mean_size": 1.1, "mean_absolute_difference_in_changes_between_members_as_percent_of_their_mean_size": 10.1}, "HSE06 against r²SCAN+rVV10": {"on_each_member's_sign": {"agree": 4, "disagree": 0}, "on_each_pair's_order": {"agree": 5, "disagree": 0, "too_close_to_tell": 1}, "mean_difference": 32.7, "mean_absolute_difference_as_percent_of_the_mean_size": 26.3, "mean_absolute_difference_in_changes_between_members_as_percent_of_their_mean_size": 42.3}}}, {"quantity": "the barrier on the lowest free path found, in meV per formula unit", "methods_and_checks": ["DFT, from structures that the learned potential PET-MAD proposed. Each semilocal functional has its own relaxations, and any other method is a single point on those of r²SCAN+rVV10. A barrier is its top over the starting state, so it leaves out the larger climb from any lower structure on the way. On a free path the rows of atoms needn't reverse in step, so its barrier depends on the cell's size. The main method is r²SCAN+rVV10. The other methods have only the saddle that is highest in the main one. Barriers have no measured values. The nearest checks against measurements follow, for r²SCAN+rVV10. The steepest slope of a uniform reversal's energy against its polarisation, on the route where it's least, against the coercive fields along c of (111) HfO2 films with Ce, Y or Zr: 7.7 times as large on 5 values (mark 50%). This missed our marks. Films switch by nuclei and moving walls."], "members": [{"member": "n = 0 (Zr32O64)", "note": "Its rows are in step at its top.", "r²SCAN+rVV10": 42.2, "r²SCAN": 40.8, "PBEsol": 41.6, "LDA": 38.3, "HSE06": 40.9}, {"member": "n = 1 (Zr30ScNbO64)", "r²SCAN+rVV10": 37.4, "r²SCAN": 36.4, "PBEsol": 36.7, "LDA": 32.7, "HSE06": 36.0}, {"member": "n = 2 (Zr28Sc2Nb2O64)", "note": "Its rows are in step at its top.", "r²SCAN+rVV10": 38.8, "r²SCAN": 36.8, "PBEsol": 38.8, "LDA": 37.0, "HSE06": 36.3}, {"member": "n = 4 (Zr24Sc4Nb4O64)", "r²SCAN+rVV10": 34.8, "r²SCAN": 31.2, "PBEsol": 35.2, "LDA": 35.2, "HSE06": 30.1}], "agreement": {"margin": 2.0, "all methods": {"on_each_member's_sign": {"agree": 4, "disagree": 0}, "on_each_pair's_order": {"agree": 2, "disagree": 1, "too_close_to_tell": 3}}, "r²SCAN against r²SCAN+rVV10": {"on_each_member's_sign": {"agree": 4, "disagree": 0}, "on_each_pair's_order": {"agree": 5, "disagree": 0, "too_close_to_tell": 1}, "mean_difference": -2.0, "mean_absolute_difference_as_percent_of_the_mean_size": 5.2, "mean_absolute_difference_in_changes_between_members_as_percent_of_their_mean_size": 35.6}, "PBEsol against r²SCAN+rVV10": {"on_each_member's_sign": {"agree": 4, "disagree": 0}, "on_each_pair's_order": {"agree": 4, "disagree": 0, "too_close_to_tell": 2}, "mean_difference": -0.225, "mean_absolute_difference_as_percent_of_the_mean_size": 1.1, "mean_absolute_difference_in_changes_between_members_as_percent_of_their_mean_size": 16.5}, "LDA against r²SCAN+rVV10": {"on_each_member's_sign": {"agree": 4, "disagree": 0}, "on_each_pair's_order": {"agree": 2, "disagree": 1, "too_close_to_tell": 3}, "mean_difference": -2.5, "mean_absolute_difference_as_percent_of_the_mean_size": 7.0, "mean_absolute_difference_in_changes_between_members_as_percent_of_their_mean_size": 73.7}, "HSE06 against r²SCAN+rVV10": {"on_each_member's_sign": {"agree": 4, "disagree": 0}, "on_each_pair's_order": {"agree": 5, "disagree": 0, "too_close_to_tell": 1}, "mean_difference": -2.47, "mean_absolute_difference_as_percent_of_the_mean_size": 6.5, "mean_absolute_difference_in_changes_between_members_as_percent_of_their_mean_size": 47.9}}}, {"quantity": "the polarisation that reverses by the tetragonal structure, in μC/cm²", "methods_and_checks": ["DFT, from structures that the learned potential PET-MAD proposed. Each semilocal functional has its own relaxations, and any other method is a single point on those of r²SCAN+rVV10. The nearest checks against measurements follow, for r²SCAN+rVV10. The polarisation by the tetragonal route, against spontaneous ones inferred from Y-doped HfO2 films: 12% off on 3 values (mark 20%). This met our marks. That polarisation, against √3 times the remanent one of (111) HfO2 films with Ce, Y or Zr: 2.1 times as large on 5 values (mark 20%); the changes are 46% off; 2 of 2 go the right way. This missed our marks. A remanent value counts only the part of a film that is polar and switches."], "members": [{"member": "n = 0 (Zr32O64)", "r²SCAN+rVV10": 53.7, "r²SCAN": 51.7, "PBEsol": 54.5, "LDA": 56.4}, {"member": "n = 1 (Zr30ScNbO64)", "r²SCAN+rVV10": 53.7, "r²SCAN": 51.6, "PBEsol": 54.5, "LDA": 56.6}, {"member": "n = 2 (Zr28Sc2Nb2O64)", "r²SCAN+rVV10": 54.2, "r²SCAN": 52.0, "PBEsol": 55.0, "LDA": 57.1}, {"member": "n = 4 (Zr24Sc4Nb4O64)", "r²SCAN+rVV10": 54.3, "r²SCAN": 52.0, "PBEsol": 55.3, "LDA": 57.9}], "agreement": {"margin": 0.3, "all methods": {"on_each_member's_sign": {"agree": 4, "disagree": 0}, "on_each_pair's_order": {"agree": 2, "disagree": 0, "too_close_to_tell": 4}}, "r²SCAN against r²SCAN+rVV10": {"on_each_member's_sign": {"agree": 4, "disagree": 0}, "on_each_pair's_order": {"agree": 2, "disagree": 0, "too_close_to_tell": 4}, "mean_difference": -2.15, "mean_absolute_difference_as_percent_of_the_mean_size": 4.0, "mean_absolute_difference_in_changes_between_members_as_percent_of_their_mean_size": 43.5}, "PBEsol against r²SCAN+rVV10": {"on_each_member's_sign": {"agree": 4, "disagree": 0}, "on_each_pair's_order": {"agree": 4, "disagree": 0, "too_close_to_tell": 2}, "mean_difference": 0.85, "mean_absolute_difference_as_percent_of_the_mean_size": 1.6, "mean_absolute_difference_in_changes_between_members_as_percent_of_their_mean_size": 26.1}, "LDA against r²SCAN+rVV10": {"on_each_member's_sign": {"agree": 4, "disagree": 0}, "on_each_pair's_order": {"agree": 4, "disagree": 0, "too_close_to_tell": 2}, "mean_difference": 3.02, "mean_absolute_difference_as_percent_of_the_mean_size": 5.6, "mean_absolute_difference_in_changes_between_members_as_percent_of_their_mean_size": 117.4}}}, {"quantity": "the polarisation that reverses across the cation planes, in μC/cm²", "methods_and_checks": ["DFT, from structures that the learned potential PET-MAD proposed. Each semilocal functional has its own relaxations, and any other method is a single point on those of r²SCAN+rVV10. The nearest checks against measurements follow, for r²SCAN+rVV10. The polarisation by the tetragonal route, against spontaneous ones inferred from Y-doped HfO2 films: 12% off on 3 values (mark 20%). This met our marks. That polarisation, against √3 times the remanent one of (111) HfO2 films with Ce, Y or Zr: 2.1 times as large on 5 values (mark 20%); the changes are 46% off; 2 of 2 go the right way. This missed our marks. A remanent value counts only the part of a film that is polar and switches."], "members": [{"member": "n = 0 (Zr32O64)", "r²SCAN+rVV10": 66.5, "r²SCAN": 67.8, "PBEsol": 66.2, "LDA": 66.1}, {"member": "n = 1 (Zr30ScNbO64)", "r²SCAN+rVV10": 66.8, "r²SCAN": 68.2, "PBEsol": 66.5, "LDA": 66.3}, {"member": "n = 2 (Zr28Sc2Nb2O64)", "r²SCAN+rVV10": 66.8, "r²SCAN": 68.3, "PBEsol": 66.5, "LDA": 66.2}, {"member": "n = 4 (Zr24Sc4Nb4O64)", "r²SCAN+rVV10": 67.0, "r²SCAN": 68.7, "PBEsol": 66.6, "LDA": 66.0}], "agreement": {"margin": 0.3, "all methods": {"on_each_member's_sign": {"agree": 4, "disagree": 0}, "on_each_pair's_order": {"agree": 0, "disagree": 0, "too_close_to_tell": 6}}, "r²SCAN against r²SCAN+rVV10": {"on_each_member's_sign": {"agree": 4, "disagree": 0}, "on_each_pair's_order": {"agree": 1, "disagree": 0, "too_close_to_tell": 5}, "mean_difference": 1.48, "mean_absolute_difference_as_percent_of_the_mean_size": 2.2, "mean_absolute_difference_in_changes_between_members_as_percent_of_their_mean_size": null}, "PBEsol against r²SCAN+rVV10": {"on_each_member's_sign": {"agree": 4, "disagree": 0}, "on_each_pair's_order": {"agree": 1, "disagree": 0, "too_close_to_tell": 5}, "mean_difference": -0.325, "mean_absolute_difference_as_percent_of_the_mean_size": 0.5, "mean_absolute_difference_in_changes_between_members_as_percent_of_their_mean_size": null}, "LDA against r²SCAN+rVV10": {"on_each_member's_sign": {"agree": 4, "disagree": 0}, "on_each_pair's_order": {"agree": 0, "disagree": 0, "too_close_to_tell": 6}, "mean_difference": -0.625, "mean_absolute_difference_as_percent_of_the_mean_size": 0.9, "mean_absolute_difference_in_changes_between_members_as_percent_of_their_mean_size": null}}}]}